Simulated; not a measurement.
{"formula": "Lu2ReC2", "space_group": "Pnma", "property": "plasma frequency and Fermi velocity", "method": {"name": "r²SCAN", "program": "The DFT code and BoltzTraP2 26.3.1", "known_error": "In our tests on 28 metals, its plasma frequencies missed the measured ones by 13% in the median and were mostly too high, most of all in the magnets Fe and FeSn, at 1.7 and 2.6 times the measured."}, "notes": ["BoltzTraP2 interpolated the bands from 308 irreducible k-points. The sums over the Fermi surface are at 300 K, without spin–orbit coupling. The plasma frequency is Drude's, unscreened. All electrons are taken to have one mean free path λ, which isn't calculated. Correlations that make electrons heavier are left out."], "structure": {"cell": {"a": 6.439, "b": 4.959, "c": 9.621}, "sites": [["Lu", "4c", 0.0371, 0.25, 0.2172], ["Lu", "4c", 0.1754, 0.25, 0.5582], ["Re", "4c", 0.2141, 0.25, 0.8707], ["C", "4c", 0.3282, 0.25, 0.055], ["C", "4c", 0.4456, 0.25, 0.7411]], "relaxed_in": "r²SCAN", "starting_structure": "a calculated one from the Materials Project"}, "values": {"plasma_frequency_eV": 2.84, "rms_fermi_velocity_1e5_m_per_s": 3.85, "resistivity_times_mean_free_path_1e-16_ohm_m2": 25.0, "lowest_plasma_frequency_eV": 2.48, "highest_plasma_frequency_eV": 3.17, "resistivity_times_mean_free_path_along_best_axis_1e-16_ohm_m2": 20.5, "resistivity_times_mean_free_path_along_worst_axis_1e-16_ohm_m2": 33.0}, "ground_state": {"method": "r²SCAN", "program": "dft", "energy_above_hull_meV_per_atom": 0, "magnetic_order": "none"}, "notes_on_the_results": {"notes": ["The plasma frequency is 3.17 eV along b, 2.83 along a and 2.48 along c, with a root mean square of 2.84. On their own k-mesh, these sums have 0.32 states per eV and atom at the Fermi level.", "The resistivity times λ is 20.5 × 10⁻¹⁶ Ω m² along b, 24.4 along a and 33.0 along c, with a harmonic mean of 25.0."]}, "run_times": {"this_property": ["r²SCAN single point with band energies, 5 runs (20 atoms, 144 k-points): from 10 s (bands at 54 k-points) to 1.8 min (bands at 320 k-points) on 16 vCPUs, summing to 3.6 min.", "BoltzTraP2, band interpolation and Boltzmann transport, 3 runs (20 atoms, 8 bands): from 3 s (54 irreducible k-points) to 3 s (308 irreducible k-points) on 4 vCPUs (Intel Xeon), summing to 9 s.", "Together these used 59 vCPU-minutes."]}}